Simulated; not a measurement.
{"formula": "BaSrSiO4", "space_group": "P2_12_12_1", "property": "electric field gradients and quadrupole couplings", "method": {"name": "r²SCAN", "program": "dft", "known_error": "In our tests on 74 crystals, 83 quadrupole couplings of various elements lay typically 10% from the measured ones, and within 25% four times in five, though small ones can be far off."}, "notes": ["The gradients are for atoms at rest. Vzz is the tensor's principal value of largest size. A coupling is the size of eQVzz/h, for the isotope's tabulated quadrupole moment Q (Stone, IAEA, INDC(NDS)-0833, 2021). A site's number counts its element's sites in the structure's order.", "The remaining notes are on the crystal's structure and ground state.", "The gap in r²SCAN is typically 20 to 30% too narrow, by our tests."], "caution": "Some of these results are doubtful; see the notes after them.", "values": {"sites": {"Ba": {"Vzz_1e21_V_per_m2": -6.88, "asymmetry": 0.84, "isotope": "137Ba", "quadrupole_coupling_size_MHz": 39.2, "highest_NQR_line_MHz": 21.8}, "Sr": {"Vzz_1e21_V_per_m2": 4.85, "asymmetry": 0.4, "isotope": "87Sr", "quadrupole_coupling_size_MHz": 35.7, "highest_NQR_line_MHz": 5.88}, "Si": {"Vzz_1e21_V_per_m2": -1.01, "asymmetry": 0.3}, "O1": {"Vzz_1e21_V_per_m2": 3.56, "asymmetry": 0.15, "Vzz_axis": "towards a neighbouring Si", "isotope": "17O", "quadrupole_coupling_size_MHz": 2.21, "highest_NQR_line_MHz": 0.659}, "O2": {"Vzz_1e21_V_per_m2": 3.38, "asymmetry": 0.41, "Vzz_axis": "towards a neighbouring Si", "isotope": "17O", "quadrupole_coupling_size_MHz": 2.09, "highest_NQR_line_MHz": 0.609}, "O3": {"Vzz_1e21_V_per_m2": 3.46, "asymmetry": 0.32, "Vzz_axis": "towards a neighbouring Si", "isotope": "17O", "quadrupole_coupling_size_MHz": 2.14, "highest_NQR_line_MHz": 0.629}, "O4": {"Vzz_1e21_V_per_m2": 3.03, "asymmetry": 0.23, "Vzz_axis": "towards a neighbouring Si", "isotope": "17O", "quadrupole_coupling_size_MHz": 1.87, "highest_NQR_line_MHz": 0.557}}}, "structure": {"cell": {"a": 5.754, "b": 7.335, "c": 9.818}, "sites": [["Ba", "4a", 0.0119, 0.0877, 0.4147], ["Sr", "4a", 0.0152, 0.2508, 0.8031], ["Si", "4a", 0.0152, 0.5261, 0.419], ["O", "4a", 0.0072, 0.4335, 0.5717], ["O", "4a", 0.0622, 0.7434, 0.4304], ["O", "4a", 0.228, 0.9759, 0.1593], ["O", "4a", 0.2345, 0.4371, 0.3357]], "relaxed_in": "r²SCAN", "starting_structure": "a guess, made by putting other elements into another crystal's structure, and relaxing or resizing it with learned potentials"}, "ground_state": {"method": "r²SCAN", "program": "dft", "energy_above_hull_meV_per_atom": 0, "magnetic_order": "none"}, "notes_on_the_results": {"notes": ["By Löwdin's projections, O1's p orbital along the axis of Vzz holds 1.63 electrons, and the two across it 1.73 each on average; O2's p orbital along the axis of Vzz holds 1.63 electrons, and the two across it 1.74 each on average; O3's p orbital along the axis of Vzz holds 1.63 electrons, and the two across it 1.73 each on average. These counts move charge from anions to cations, so they compare only between sites with like neighbours, and to about 0.03 electron. In our tests an imbalance of under 0.2 electron followed the gradient poorly.", "Where the asymmetry is near 1, Vzz's sign and axis say little."]}, "run_times": {"this_property": ["r²SCAN single point with electric field gradients (28 atoms, 90 k-points): 14 s on 16 vCPUs (AMD EPYC).", "r²SCAN single point (28 atoms, 90 k-points): 17 s on 16 vCPUs (AMD EPYC).", "Together these used 8.3 vCPU-minutes."]}}